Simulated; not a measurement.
{"formula": "Bi2MnTe4", "space_group": "R-3m", "property": "the electronic and static permittivities, Born charges and optical vibrations at Γ", "method": {"name": "the dielectric response, starting from the crystal as relaxed in r²SCAN", "program": "our DFT code", "run_in": "PBEsol+U", "as_run": ["Perturbation theory here doesn't take r²SCAN with spin, so the crystal was relaxed again in PBEsol+U, with a U of 3.9 eV on Mn. Its cell is then 6.0% smaller, and its gap on the k-mesh is 0.51 eV."], "in_general": "Perturbation theory gives the electronic permittivity and Born charges, without dispersion corrections. Where it can't take the ground state's functional, the crystal is relaxed in another. Harmonic vibrations give the ions' part. Against measurements, r²SCAN's electronic permittivity was typically 5% off (HSE06's 2%), at worst 31% high or 66% low, and the top frequency 3%. Across 120 crystals, r²SCAN's static permittivity was typically 4% off below 20, and 21% above. Our DFT code gives the electrons' response and force constants. A repeat uses VASP. Our own scripts take slopes where VASP gives only forces or Berry phases, impose symmetry and sum rules, find the modes, and apply Gonze and Lee's formulas.", "caveats": ["In our tests on other crystals, without a U, PBEsol's electronic permittivity was typically 10% above measurement, and more at narrow gaps."]}, "notes": ["Our DFT code calculated the response to a field and the vibrations at Γ by perturbation theory in PBEsol+U, for the relaxed crystal, in its magnetic order."], "structure": {"cell": {"a": 4.337, "c": 42.743}, "sites": [["Bi", "6c", 0, 0, 0.42], ["Mn", "3a", 0, 0, 0], ["Te", "6c", 0, 0, 0.1271], ["Te", "6c", 0, 0, 0.2969]], "relaxed_in": "r²SCAN", "starting_structure": "a measured one from the Crystallography Open Database"}, "values": {"electronic_permittivity": 25.17, "static_permittivity": 58.1, "refractive_index": 5.017, "birefringence": 0.301, "lowest_optical_vibration_at_Γ_in_cm⁻¹": 31, "highest_vibration_at_Γ_without_the_longitudinal_shift_in_cm⁻¹": 152, "highest_vibration_at_Γ_with_the_longitudinal_shift_in_cm⁻¹": 158}, "notes_on_the_results": {"notes": ["Perturbation theory here doesn't take r²SCAN with spin, so the crystal was relaxed again in PBEsol+U, with a U of 3.9 eV on Mn. Its cell is then 6.0% smaller, and its gap on the k-mesh is 0.51 eV. In our tests on other crystals, without a U, PBEsol's electronic permittivity was typically 10% above measurement, and more at narrow gaps.", "Electronic permittivity ε∞, with the ions held: 26.17 in the plane of a and b and 23.18 along c, with a mean of 25.17. Well below the gap and above the vibrations, the mean gives a refractive index of 5.017, and the birefringence is 0.301, with the lower index for a field along c.", "Born charges in e, as means over directions: Bi +5.18 (principal values +3.10, +6.22 and +6.22), Mn +4.13, Te1 −2.59 (principal values −3.40, −3.40 and −0.98), Te2 −4.65.", "Static permittivity, with the ions free and the cell held: 69.6 in the plane of a and b and 34.9 along c, with a mean of 58.1. Of the 32.9 that the ions add to the mean, 15.6 comes from the vibration at 56 cm⁻¹ (kinetic energy 57% Te and 33% Bi) and 11.6 from that at 95 cm⁻¹ (62% Te, 20% Bi and 19% Mn). The polar vibrations' mean frequency, weighted by what each adds and taken over inverse squares, is 70 cm⁻¹.", "Optical vibrations at Γ, without the longitudinal shift, in cm⁻¹: 31 (×2), 47, 56* (×2), 75 (×2), 83*, 95* (×2), 110 (×2), 115, 129*, 132* (×2), 145, 152*. Those marked * are infrared-active. The lowest one's kinetic energy is 67% Bi and 33% Te, and the highest one's 47% Mn, 27% Te and 26% Bi. With the field that a long polar wave brings, the highest frequency in any direction is 158 cm⁻¹, and that vibration's kinetic energy is 80% Mn and 17% Te."]}, "run_times": {"this_calculation": ["Our DFT code, PBEsol+U single point (14 atoms, 49 k-points, spin-polarised): 34 s on 4 vCPUs (Intel Xeon).", "Our DFT code, PBEsol+U single point (14 atoms, 200 k-points, spin-polarised): 12 s on 16 vCPUs (AMD EPYC).", "Our DFT code, PBEsol+U relaxation, 2 runs (14 atoms, spin-polarised): 18 s (100 k-points, 3 steps) and 23 s (49 k-points, 7 steps) on 16 vCPUs (AMD EPYC).", "Our DFT code, PBEsol+U single point with band energies, 2 runs (14 atoms, 100 k-points, spin-polarised): 22 s (bands at 26 k-points) and 23 s (bands at 58 k-points) on 16 vCPUs (AMD EPYC).", "Our DFT code, PBEsol+U DFPT Γ-point phonons, permittivity and Born charges with their ground state (14 atoms, 100 k-points, spin-polarised): 44 min on 32 vCPUs (AMD EPYC).", "Together these used 24 vCPU-hours."]}}